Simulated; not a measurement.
{"formula": "LiBaGe2", "space_group": "Pnma", "property": "Seebeck coefficient against doping and temperature", "of": {"carriers": "holes"}, "method": {"name": "Boltzmann equation at a constant relaxation time, on r²SCAN's bands with spin–orbit coupling", "program": "The DFT code and BoltzTraP2 26.3.1", "known_error": "In our tests on six undoped semimetals at 300 K, it had the wrong sign in four, and missed the measured coefficients by 9 to 177 μV/K. In later tests with the DFT code on ScAs and WSi₂, whose bands overlap by over 1 eV, it had the right signs, and missed their small coefficients by up to 7 μV/K. Our only test on a doped crystal whose bands overlap by over 0.1 eV in r²SCAN was Cu₃SbSe₄, which is really a semiconductor, and there it missed measured coefficients by up to 340 μV/K. Our checks add no k-points between the lines that a note describes, so a value can occasionally be off by several times what they show, above all where many bands cross near an edge, as in a supercell."}, "notes": ["Each mass is that of one parabolic band with as many holes and the same conductivity or Seebeck coefficient. Those are of the holes alone, and count the undoped crystal's own among them. The Seebeck mass is null where no such band was found.", "The values without an axis are for grains of all orientations side by side.", "While one sign of carrier conducts, the coefficient depends on how the relaxation time changes with energy, and not on its length. The second set of values has scattering in proportion to the density of states, which in doped crystals missed measurements by more, nearly always falling short, and sometimes had the wrong sign. Among undoped semimetals it had the measured sign in CoSi, NbP, NbAs, TaAs and ScAs, but on r²SCAN's bands not in Fe₂VAl.", "Doping only moves the Fermi level in the static crystal's bands, which is crude at 10²¹ per cm³. Phonon drag and polarons are left out, and whether the crystal can be so doped or so heated isn't calculated."], "caution": "Some of these results are doubtful; see the notes after them.", "structure": {"cell": {"a": 7.424, "b": 4.649, "c": 11.908}, "sites": [["Li", "4c", 0.1153, 0.25, 0.0636], ["Ba", "4c", 0.134, 0.25, 0.36], ["Ge", "4c", 0.0348, 0.25, 0.8393], ["Ge", "4c", 0.2021, 0.25, 0.6537]], "relaxed_in": "r²SCAN", "starting_structure": "a calculated one from the Materials Project"}, "values": {"net_doping_per_cm3": [1e+18, 1e+19, 1e+20, 1e+21], "seebeck_coefficient_microvolt_per_K": {"300 K": [1, 1, 1, 0], "600 K": [2, 2, 2, 1], "900 K": [4, 4, 4, 2]}, "seebeck_coefficient_with_scattering_by_density_of_states_microvolt_per_K": {"300 K": [18, 17, 15, -7], "600 K": [20, 20, 18, -5], "900 K": [17, 17, 16, -3]}, "seebeck_coefficient_by_axis_microvolt_per_K": {"a": {"300 K": [5, 5, 5, 1], "600 K": [10, 10, 9, 5], "900 K": [16, 16, 15, 9]}, "b": {"300 K": [-2, -2, -2, -2], "600 K": [-4, -4, -4, -5], "900 K": [-5, -5, -6, -7]}, "c": {"300 K": [-14, -13, -10, 6], "600 K": [-28, -27, -24, 12], "900 K": [-30, -29, -26, 10]}}, "conductivity_over_relaxation_time_1e18_per_ohm_m_s": {"300 K": [170, 170, 170, 170], "600 K": [170, 170, 170, 170], "900 K": [170, 170, 170, 170]}, "conductivity_over_relaxation_time_by_axis_1e18_per_ohm_m_s": {"a": {"300 K": [260, 270, 270, 280], "600 K": [260, 260, 260, 280], "900 K": [260, 260, 260, 270]}, "b": {"300 K": [230, 230, 230, 220], "600 K": [230, 230, 230, 220], "900 K": [230, 230, 230, 220]}, "c": {"300 K": [16, 16, 16, 15], "600 K": [17, 17, 17, 16], "900 K": [19, 19, 19, 18]}}, "undoped_seebeck_coefficient_microvolt_per_K": {"300 K": 1, "600 K": 2, "900 K": 4}, "undoped_seebeck_coefficient_with_scattering_by_density_of_states_microvolt_per_K": {"300 K": 18, "600 K": 20, "900 K": 17}, "undoped_seebeck_coefficient_by_axis_microvolt_per_K": {"a": {"300 K": 5, "600 K": 10, "900 K": 16}, "b": {"300 K": -2, "600 K": -4, "900 K": -5}, "c": {"300 K": -14, "600 K": -28, "900 K": -30}}, "undoped_conductivity_over_relaxation_time_1e18_per_ohm_m_s": {"300 K": 170, "600 K": 170, "900 K": 170}, "undoped_conductivity_over_relaxation_time_by_axis_1e18_per_ohm_m_s": {"a": {"300 K": 260, "600 K": 260, "900 K": 260}, "b": {"300 K": 230, "600 K": 230, "900 K": 230}, "c": {"300 K": 16, "600 K": 18, "900 K": 19}}, "undoped_carriers_of_each_sign_per_cm3": {"300 K": 2.1e+21, "600 K": 2.2e+21, "900 K": 2.2e+21}, "fermi_level_below_the_valence_band_top_eV": {"300 K": [0.81, 0.81, 0.83, 0.95], "600 K": [0.82, 0.82, 0.83, 0.95], "900 K": [0.83, 0.83, 0.84, 0.94]}, "conductivity_mass_in_electron_masses": {"300 K": [0.62, 0.62, 0.63, 0.71], "600 K": [0.63, 0.63, 0.64, 0.71], "900 K": [0.65, 0.65, 0.65, 0.72]}, "seebeck_mass_in_electron_masses": {"300 K": [null, null, null, null], "600 K": [0.26, 0.26, 0.26, 0.29], "900 K": [0.31, 0.31, 0.31, 0.32]}, "highest_power_factor_over_relaxation_time_1e10_W_per_m_K2_s": {"300 K": null, "600 K": null, "900 K": 0.33}, "doping_at_that_power_factor_per_cm3": {"300 K": null, "600 K": null, "900 K": 1e+17}, "seebeck_coefficient_at_that_power_factor_microvolt_per_K": {"300 K": null, "600 K": null, "900 K": 4}, "overlap_of_these_bands_eV": 1.75}, "ground_state": {"method": "r²SCAN", "program": "dft", "energy_above_hull_meV_per_atom": 0, "magnetic_order": "none"}, "notes_on_the_results": {"notes": ["The undoped crystal's own electrons and holes change the coefficient by 10 μV/K or more up to 10²¹ per cm³ at 300 K, up to 10²¹ at 600 K and up to 10²¹ at 900 K, and the second set's often at heavier doping and lower temperature too. Those values hang on the overlap, and on giving electrons and holes the same relaxation time. r²SCAN can close a real gap. HSE06 gives these bands no gap.", "The bands have an overlap of 1.75 eV, against an overlap of 1.61 eV without spin–orbit coupling. A narrow gap or an overlap can change much with the method, and these results with it.", "Within 0.3 eV of their top, the valence bands have maxima at a point near k = (0.4, 0, 0) (2 valleys), at a point near k = (0.25, 0, 0.31) (4 valleys, 0.26 eV lower) and at a point near k = (0.23, 0, 0.06) (2 valleys, 0.26 eV lower). Here k is in the reciprocal axes of the conventional cell. Valleys with a barrier of under 15 meV between them count as one. Where two bands cross, the interpolation can make the crossing look like a valley.", "The sums count the calculated bands' states within 1.2 eV of the band edges, with BoltzTraP2's limit on the Fermi function's argument (fd._FD_XMAX) set to 60. For the second set, our script finds the mean squared velocity at each energy in bins of 0.005 meV, on up to eight randomly shifted k-meshes.", "BoltzTraP2 interpolated the bands from 1,811 k-points that symmetry leaves distinct, and misses further points in and around the overlap by about 3 meV. The crystal's lattice planes lie up to 11.9 Å apart, so each k-point near a band edge was put on a line of 16 across the zone, at right angles to those planes. As a check, the sums were repeated with lines of half as many, and with a Fourier series that is smoother from one line to the next, and on a coarser mesh of the interpolated bands, each time with other random shifts. That changes the given tables of Seebeck coefficients and conductivities by 4% or less, with a coefficient's size taken as at least 86 μV/K and at most 500. Any that it changes by over 5%, or doesn't give, is null, as is an axis's coefficient wherever its conductivity is. So is any mass or power factor that rests on one, or itself changes by over 10%, or whose best doping isn't settled.", "If the real crystal has a gap, even HSE06 may leave it too narrow or closed, since the structure was relaxed without one, which can move the bonds that set it.", "The undoped values hang on the overlap, and the coefficient above all on the assumption that electrons and holes have the same relaxation time.", "The highest power factor is sought among the dopings of 10¹⁷ to 10²¹ per cm³ that give the coefficient the carriers' own sign, and leave the Fermi level within 0.5 eV of the overlap. At 900 K it is still rising at one of those limits. At 900 K its coefficient is under 100 μV/K in size, so the carriers' own conduction of heat would leave a poor thermoelectric."]}, "run_times": {"this_property": ["r²SCAN+SOC single point with band energies, 6 runs (16 atoms, 120 k-points): from 31 s (bands at 30 k-points) to 3.1 min (bands at 128 k-points) on 16 vCPUs, summing to 8.9 min.", "r²SCAN+SOC single point with band energies, 6 runs (16 atoms, 120 k-points): from 1.9 min to 14 min (both of those: bands at 191 k-points) on 16 vCPUs (Intel Xeon), summing to 30 min.", "BoltzTraP2, band interpolation and Boltzmann transport, 4 runs (16 atoms, 20 bands): from 43 s to 89 s (both of those: 1,811 irreducible k-points) on 4 vCPUs (Intel Xeon), summing to 4.1 min.", "BoltzTraP2, band interpolation and search for valleys (16 atoms, 20 bands, 669 irreducible k-points): 8 s on 4 vCPUs (AMD EPYC).", "Together these used 11 vCPU-hours."]}}